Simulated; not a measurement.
{"formula": "NbPdBi", "space_group": "I4/mmm", "property": "electric field gradients and quadrupole couplings", "method": {"name": "r²SCAN", "program": "our DFT code", "known_error": "In our tests on 74 crystals, 83 quadrupole couplings of various elements lay typically 10% from the measured ones, and within 25% four times in five, though small ones can be far off."}, "notes": ["The gradients are for atoms at rest. Vzz is the tensor's principal value of largest size. A coupling is the size of eQVzz/h, for the isotope's tabulated quadrupole moment Q (Stone, IAEA, INDC(NDS)-0833, 2021, and for Bi arXiv:2503.19488). The gradients are calculated with harder PAW data than usual, which can change the gradients at elements other than Bi by about a tenth.", "Spin–orbit coupling is left out, which can move the gradients at and beside Bi. In our tests it moved some heavy elements' by next to nothing, and Bi's in Bi₂Se₃ by over half.", "The gradient at Pd is what is left of large parts that cancel. In our repeats of gradients over 0.3 × 10²¹ V/m² that passed our other checks, our DFT code's and VASP's sizes differed by over a quarter at 3 of 36 sites of Pd and 12 of 55 of Pt."], "caution": "Some of these results are doubtful; see the notes after them.", "structure": {"cell": {"a": 4.105, "c": 14.495}, "sites": [["Nb", "4c", 0, 0.5, 0], ["Pd", "4e", 0, 0, 0.1357], ["Bi", "4e", 0, 0, 0.339]], "relaxed_in": "r²SCAN", "starting_structure": "a calculated one from the Alexandria database"}, "values": {"sites": {"Nb": {"Vzz_1e21_V_per_m2": -7.45, "asymmetry": 0.05, "isotope": "93Nb", "quadrupole_coupling_size_MHz": 57.6, "highest_NQR_line_MHz": 9.6}, "Pd": {"Vzz_1e21_V_per_m2": 0.67, "asymmetry": 0.0, "isotope": "105Pd", "quadrupole_coupling_size_MHz": 10.7, "highest_NQR_line_MHz": 3.22}, "Bi": {"Vzz_1e21_V_per_m2": -27.7, "asymmetry": 0.0, "Vzz_axis": "along c (towards a neighbouring Pd)", "isotope": "209Bi", "quadrupole_coupling_size_MHz": 283, "highest_NQR_line_MHz": 47.1}}}, "ground_state": {"method": "r²SCAN", "program": "our DFT code", "energy_above_hull_meV_per_atom": 33, "magnetic_order": "none"}, "notes_on_the_results": {"notes": ["By Löwdin's projections, Bi's p orbital along the axis of Vzz holds 1.18 electrons, and the two across it 1.07 each on average. These counts move charge from anions to cations, so they compare only between sites with like neighbours, and to about 0.03 electron. In our tests an imbalance of under 0.2 electron followed the gradient poorly.", "At Nb and Pd, a coarser mesh of k-points may change the gradient by up to a quarter, or by 0.04 × 10²¹ V/m² where it is small."]}, "run_times": {"this_property": ["Our DFT code, r²SCAN single point with electric field gradients (6 atoms, 3,200 k-points, 800 eV cutoff): 27 s on 16 vCPUs (AMD EPYC).", "Our DFT code, r²SCAN single point with electric field gradients (6 atoms, 1,728 k-points, 800 eV cutoff): 64 s on 4 vCPUs (AMD EPYC).", "Our DFT code, r²SCAN single point (6 atoms, 800 k-points): 12 s on 4 vCPUs (AMD EPYC).", "Together these used 12 vCPU-minutes."]}}